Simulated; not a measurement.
{"formula": "AgZnGaTe3", "space_group": "Cm", "property": "piezoelectric response", "method": {"name": "r²SCAN+rVV10, from the Berry phases and stresses of strained cells, the Born charges and the vibrations at Γ, at 0 K, with the response to a field in r²SCAN", "program": "dft", "known_error": "In our tests of r²SCAN on three crystals like wurtzite, d₃₃ was 2 to 20% from the measured one, and a soft crystal's coefficients, or those whose electrons' and atoms' parts largely cancel, can be much further off."}, "notes": ["The coefficients are the independent ones of one domain, in Voigt's notation, with x along a and y in the plane of a and b. e is for a held strain, and d for a free crystal.", "The values leave out spin–orbit coupling.", "The remaining notes are on the crystal's structure and ground state.", "r²SCAN+rVV10 puts Cu's and Ag's filled d levels too high, so such a compound's gap is typically 0.6 to 1.1 eV too narrow, and can close.", "With spin–orbit coupling a gap in r²SCAN+rVV10 is usually too narrow, so it needn't be nearer the real one than the gap without."], "caution": "Some of these results are doubtful; see the notes after them.", "structure": {"cell": {"a": 14.475, "b": 4.325, "c": 6.264, "beta": 115.54}, "sites": [["Ag", "2a", 0, 0, 0], ["Zn", "2a", 0.3327, 0, 0.3272], ["Ga", "2a", 0.6645, 0, 0.6748], ["Te", "2a", 0.1719, 0, 0.4286], ["Te", "2a", 0.4971, 0, 0.7254], ["Te", "2a", 0.8269, 0, 0.0819]], "relaxed_in": "r²SCAN+rVV10", "starting_structure": "a calculated one, made by putting other elements into a structure from the Materials Project or the Crystallography Open Database and relaxing it with the learned potential PET-OMat"}, "values": {"largest_longitudinal_e_C_per_m2": 0.11, "largest_longitudinal_d_pC_per_N": 2.2, "largest_shear_d_pC_per_N": 5.0, "size_of_hydrostatic_d_pC_per_N": 0.7, "largest_longitudinal_g_mV_m_per_N": 20.8, "largest_thickness_coupling_k2_percent": 0.1, "largest_shear_thickness_coupling_k2_percent": 0.3, "largest_clamped_film_e31f_C_per_m2": 0.1, "largest_harvesting_figure_GPa": 0.1, "e_C_per_m2": {"e11": 0.0, "e12": -0.04, "e13": 0.01, "e15": 0.02, "e24": 0.07, "e26": -0.07, "e31": 0.03, "e32": 0.04, "e33": 0.03, "e35": 0.0}, "d_pC_per_N": {"d11": 0.1, "d12": -0.6, "d13": 0.3, "d15": 0.5, "d24": 2.0, "d26": -4.6, "d31": 0.3, "d32": 0.5, "d33": -0.1, "d35": 0.2}, "elastic_constants_GPa": {"C11": 86.1, "C12": 29.5, "C13": 36.3, "C22": 77.3, "C23": 38.6, "C33": 78.5, "C44": 23.6, "C55": 20.8, "C66": 13.7, "C15": -0.9, "C25": -5.4, "C35": 8.3, "C46": -5.6}}, "ground_state": {"method": "r²SCAN+rVV10", "program": "dft", "energy_above_hull_meV_per_atom": 17, "magnetic_order": "none"}, "notes_on_the_results": {"notes": ["The longitudinal e is largest in size along (x, y, z) = (−0.43, 0.79, 0.44), at +0.11 C/m². Of that, +0.69 comes from the electrons with the atoms held, and −0.58 from the atoms' shifts.", "A plate's most nearly longitudinal thickness vibration has a coupling k² of up to 0.1%, with the plate's normal along (x, y, z) = (−0.47, 0.79, 0.39). Along it, the static permittivity with the cell held is 12.1, and the stiffness against stretching is 81 GPa. A shear thickness vibration's k² is up to 0.3%, with the normal along b. Its motion is along (x, y, z) = (−0.41, 0.00, 0.91), with an e of 0.10 C/m² in size and a stiffness at zero field of 26.1 GPa. The static permittivity along that normal is 12.3.", "In a film that its substrate holds in the plane, the transverse coefficient e₃₁,f, which is the charge on its faces for a stretch in the plane, is up to 0.10 C/m² in size, with the film's normal along (x, y, z) = (−0.39, 0.83, 0.40). With that normal, e₃₁,f is −0.10 C/m² for a stretch along (x, y, z) = (0.67, 0.56, −0.49), against −0.04 for one across that. Of the −0.10, −0.66 comes from the electrons with the atoms held, and +0.56 from the atoms' shifts. The harvesting figure e₃₁,f²/ε is up to 0.1 GPa, with the normal along (x, y, z) = (−0.39, 0.82, 0.41), where the film's relative permittivity is 12.1.", "In size, the largest longitudinal d is 2.2 pC/N, along (x, y, z) = (−0.52, 0.81, 0.26). The largest voltage coefficient g of a plate with electrodes on its faces, which is d over the free crystal's permittivity, both along its normal, is 20.8 mV m/N, along (x, y, z) = (−0.53, 0.81, 0.26). The largest shear coefficient of any cut is 5.0 pC/N in size, with the field along b, and the shear in a plane that contains the field. The hydrostatic coefficient, which is the polarisation that an equal pressure on all sides gives, is 0.7 pC/N in size.", "The electrons' and the atoms' parts largely cancel, so e and the figures that follow from it are rough."]}, "run_times": {"this_property": ["r²SCAN+rVV10 finite-difference Γ-point phonons with their ground state (6 atoms, 192 k-points): 92 s on 16 vCPUs (AMD EPYC).", "r²SCAN DFPT permittivity and Born charges with their ground state (6 atoms, 192 k-points, further k-points of its own for the field's response): 87 s on 16 vCPUs (Intel Xeon).", "r²SCAN+rVV10 single point with Berry-phase polarisation, 9 runs (6 atoms, 968 k-points): 53 s to 1.9 min each on 16 vCPUs, summing to 11 min.", "Together these used 3.6 vCPU-hours."]}}